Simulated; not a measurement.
{"material": "amorphous Y₀.₉Ge₀.₁O₁.₅₅ on 4H-SiC", "family": "amorphous insulators on GaN and silicon carbide", "design": {"channel": "4H-SiC", "host": "Y", "guest": "Ge", "share": 0.1, "nitrogen": 0}, "what": "one periodic stack of partly crystallised Y₀.₉Ge₀.₁O₁.₅₅ and 4H-SiC(0001), with two interfaces", "formula": "Y34C120Ge4H24O71Si120", "method": "Quenched from the melt with the learned potential PET-MAD, and partly relaxed in r²SCAN with the channel's inner planes held. The barriers use this stack's line-up, HSE06 edges for the channel, and dielectric-dependent PBE0 edges for the vibrating glass. The channel is two mirrored halves, whose backs are capped with hydrogen and face each other across a gap.", "check_against_measurements": {"summary": "Barriers for holes were compared with 18 photoemission values from three groups, mostly of simple oxides on GaN. A change of insulator within one group's values was 0.63 eV off, against 1.03 eV for predicting no change, but among the metal oxides alone it was hardly better than predicting no change. Barriers for electrons failed the same check (1.6 eV off, no better than no change), and oxynitrides, the interface's own dipole and the other properties are unchecked.", "properties": {"barrier for holes": {"bar": "missed, with an error in a change of 0.63 eV, where 0.5 was allowed and predicting no change gives 1.03", "least_change_taken_as_resolved": "0.65 eV"}}, "failed": {"barrier for electrons": "an error in a change of 1.63 eV, against a bar of 0.50 and 1.60 for predicting no change"}}, "known_limit": "Against 12 measured cases on GaN and SiC, ten of this method's conduction edges were within about 0.8 eV, as often high as low. MgO's was about 3 eV too low, and that of an oxide of Al and Ti 1.5 eV too high. So a change in the barrier for electrons between insulators was no better than predicting none.", "caveats": ["By our own rule, a cell is partly crystallised if its cations' strongest Bragg peak is over half a perfect crystal's. Glassy ones have 0.15 to 0.4 of it, and some lie between.", "The hybrid's gaps of these glasses can miss those of real films by about 2 eV either way. Silica's is 9.9 eV against a measured 8.9 (Afanas'ev and Stesmans, 2000), and MgO's barriers on GaN are 2.3 eV for holes and 0.1 for electrons, against a measured 1.2 and 2.8 (Supardan and colleagues, 2019)."], "quench_ps": 13.8, "partly_crystallised": true, "strongest_bragg_peak_of_the_cations": 0.618, "barriers_ev": {"electrons": 0.196, "holes": 2.336}, "r2scan_gap_at_one_k_point_ev": 2.38, "largest_force_left_ev_angstrom": 0.124, "structure_from_learned_potential": {"lattice_angstrom": [[9.228, 5.328, 0.0], [-9.228, 5.328, 0.0], [0.0, 0.0, 45.078]], "sites_fractional": [["Si", 0.0025, 0.5029, 0.6084], ["Si", 0.171, 0.8366, 0.6096], ["Si", 0.9965, 0.0008, 0.6086], ["Si", 0.1595, 0.3324, 0.608], ["Si", 0.3408, 0.6699, 0.6084], ["Si", 0.3288, 0.17, 0.6093], ["Si", 0.4998, 0.5005, 0.6101], ["Si", 0.6678, 0.8365, 0.6088], ["Si", 0.5064, 0.9979, 0.6074], ["Si", 0.6568, 0.3272, 0.6075], ["Si", 0.8376, 0.6661, 0.6093], ["Si", 0.8305, 0.1759, 0.6068], ["C", 0.1709, 0.6701, 0.5951], ["C", 0.3372, 0.0038, 0.596], ["C", 0.1631, 0.1665, 0.5944], ["C", 0.3327, 0.499, 0.5953], ["C", 0.5033, 0.8331, 0.5933], ["C", 0.4951, 0.3346, 0.5943], ["C", 0.6688, 0.6683, 0.5961], ["C", 0.8317, 0.0039, 0.5948], ["C", 0.6626, 0.1665, 0.5925], ["C", 0.8309, 0.497, 0.5951], ["C", 0.0022, 0.8348, 0.5952], ["C", 0.9996, 0.3376, 0.593], ["Si", 0.1674, 0.6673, 0.5526], ["Si", 0.334, 0.0009, 0.5528], ["Si", 0.1661, 0.1666, 0.5523], ["Si", 0.3332, 0.4996, 0.5527], ["Si", 0.5007, 0.8333, 0.5517], ["Si", 0.4987, 0.3336, 0.5523], ["Si", 0.6669, 0.6668, 0.5529], ["Si", 0.8329, 0.0005, 0.5524], ["Si", 0.6658, 0.1666, 0.5514], ["Si", 0.8329, 0.4994, 0.5526], ["Si", 0.0005, 0.8335, 0.5527], ["Si", 0.0001, 0.3344, 0.5517], ["C", 0.1667, 0.5, 0.5382], ["C", 0.3333, 0.8333, 0.5382], ["C", 0.1667, 1.0, 0.5382], ["C", 0.3333, 0.3333, 0.5382], ["C", 0.5, 0.6667, 0.5382], ["C", 0.5, 0.1667, 0.5382], ["C", 0.6667, 0.5, 0.5382], ["C", 0.8333, 0.8333, 0.5382], ["C", 0.6667, 1.0, 0.5382], ["C", 0.8333, 0.3333, 0.5382], ["C", 0.0, 0.6667, 0.5382], ["C", 0.0, 0.1667, 0.5382], ["Si", 0.1667, 0.5, 0.4962], ["Si", 0.3333, 0.8333, 0.4962], ["Si", 0.1667, 1.0, 0.4962], ["Si", 0.3333, 0.3333, 0.4962], ["Si", 0.5, 0.6667, 0.4962], ["Si", 0.5, 0.1667, 0.4962], ["Si", 0.6667, 0.5, 0.4962], ["Si", 0.8333, 0.8333, 0.4962], ["Si", 0.6667, 1.0, 0.4962], ["Si", 0.8333, 0.3333, 0.4962], ["Si", 0.0, 0.6667, 0.4962], ["Si", 0.0, 0.1667, 0.4962], ["C", 0.1667, 0.6667, 0.4822], ["C", 0.3333, 0.0, 0.4822], ["C", 0.1667, 0.1667, 0.4822], ["C", 0.3333, 0.5, 0.4822], ["C", 0.5, 0.8333, 0.4822], ["C", 0.5, 0.3333, 0.4822], ["C", 0.6667, 0.6667, 0.4822], ["C", 0.8333, 0.0, 0.4822], ["C", 0.6667, 0.1667, 0.4822], ["C", 0.8333, 0.5, 0.4822], ["C", 0.0, 0.8333, 0.4822], ["C", 0.0, 0.3333, 0.4822], ["Si", 0.1667, 0.6667, 0.4403], ["Si", 0.3333, 0.0, 0.4403], ["Si", 0.1667, 0.1667, 0.4403], ["Si", 0.3333, 0.5, 0.4403], ["Si", 0.5, 0.8333, 0.4403], ["Si", 0.5, 0.3333, 0.4403], ["Si", 0.6667, 0.6667, 0.4403], ["Si", 0.8333, 0.0, 0.4403], ["Si", 0.6667, 0.1667, 0.4403], ["Si", 0.8333, 0.5, 0.4403], ["Si", 0.0, 0.8333, 0.4403], ["Si", 0.0, 0.3333, 0.4403], ["C", 1.0, 0.5, 0.4265], ["C", 0.1667, 0.8333, 0.4265], ["C", 0.0, 0.0, 0.4265], ["C", 0.1667, 0.3333, 0.4265], ["C", 0.3333, 0.6667, 0.4265], ["C", 0.3333, 0.1667, 0.4265], ["C", 0.5, 0.5, 0.4265], ["C", 0.6667, 0.8333, 0.4265], ["C", 0.5, 1.0, 0.4265], ["C", 0.6667, 0.3333, 0.4265], ["C", 0.8333, 0.6667, 0.4265], ["C", 0.8333, 0.1667, 0.4265], ["Si", 1.0, 0.5, 0.3845], ["Si", 0.1667, 0.8333, 0.3845], ["Si", 0.0, 0.0, 0.3845], ["Si", 0.1667, 0.3333, 0.3845], ["Si", 0.3333, 0.6667, 0.3845], ["Si", 0.3333, 0.1667, 0.3845], ["Si", 0.5, 0.5, 0.3845], ["Si", 0.6667, 0.8333, 0.3845], ["Si", 0.5, 1.0, 0.3845], ["Si", 0.6667, 0.3333, 0.3845], ["Si", 0.8333, 0.6667, 0.3845], ["Si", 0.8333, 0.1667, 0.3845], ["C", 0.1667, 0.6667, 0.3705], ["C", 0.3333, 0.0, 0.3705], ["C", 0.1667, 0.1667, 0.3705], ["C", 0.3333, 0.5, 0.3705], ["C", 0.5, 0.8333, 0.3705], ["C", 0.5, 0.3333, 0.3705], ["C", 0.6667, 0.6667, 0.3705], ["C", 0.8333, 0.0, 0.3705], ["C", 0.6667, 0.1667, 0.3705], ["C", 0.8333, 0.5, 0.3705], ["C", 0.0, 0.8333, 0.3705], ["C", 0.0, 0.3333, 0.3705], ["H", 0.1667, 0.6667, 0.3468], ["H", 0.3333, 0.0, 0.3468], ["H", 0.1667, 0.1667, 0.3468], ["H", 0.3333, 0.5, 0.3468], ["H", 0.5, 0.8333, 0.3468], ["H", 0.5, 0.3333, 0.3468], ["H", 0.6667, 0.6667, 0.3468], ["H", 0.8333, 0.0, 0.3468], ["H", 0.6667, 0.1667, 0.3468], ["H", 0.8333, 0.5, 0.3468], ["H", 0.0, 0.8333, 0.3468], ["H", 0.0, 0.3333, 0.3468], ["Si", 0.003, 0.5033, 0.0007], ["Si", 0.1665, 0.8368, 0.9997], ["Si", 0.0032, 0.0052, 0.0002], ["Si", 0.1671, 0.3381, 0.0001], ["Si", 0.3333, 0.6701, 0.9997], ["Si", 0.3354, 0.1706, 0.0015], ["Si", 0.5065, 0.5019, 0.9994], ["Si", 0.6658, 0.8358, 0.9996], ["Si", 0.499, 0.0017, 0.9995], ["Si", 0.6695, 0.3375, 0.9991], ["Si", 0.8342, 0.6683, 0.9998], ["Si", 0.8321, 0.1654, 0.9999], ["C", 0.1683, 0.67, 0.0139], ["C", 0.3331, 0.0017, 0.0141], ["C", 0.1687, 0.1729, 0.0141], ["C", 0.337, 0.5035, 0.0126], ["C", 0.4989, 0.8347, 0.0135], ["C", 0.5038, 0.3364, 0.0143], ["C", 0.6683, 0.6692, 0.0136], ["C", 0.8332, 0.0005, 0.0141], ["C", 0.6661, 0.1688, 0.0133], ["C", 0.8356, 0.5027, 0.0137], ["C", 0.9998, 0.8349, 0.0137], ["C", 0.0003, 0.3349, 0.0138], ["Si", 0.1671, 0.6675, 0.0559], ["Si", 0.3333, 0.0, 0.0559], ["Si", 0.1667, 0.168, 0.056], ["Si", 0.3342, 0.5006, 0.0555], ["Si", 0.4997, 0.8335, 0.0557], ["Si", 0.5011, 0.334, 0.0559], ["Si", 0.6671, 0.6672, 0.0557], ["Si", 0.8331, 0.9999, 0.0557], ["Si", 0.6663, 0.1671, 0.0555], ["Si", 0.8336, 0.5004, 0.0558], ["Si", 0.9997, 0.8333, 0.0557], ["Si", 1.0, 0.3332, 0.0559], ["C", 0.1667, 0.5, 0.0697], ["C", 0.3333, 0.8333, 0.0697], ["C", 0.1667, 1.0, 0.0697], ["C", 0.3333, 0.3333, 0.0697], ["C", 0.5, 0.6667, 0.0697], ["C", 0.5, 0.1667, 0.0697], ["C", 0.6667, 0.5, 0.0697], ["C", 0.8333, 0.8333, 0.0697], ["C", 0.6667, 1.0, 0.0697], ["C", 0.8333, 0.3333, 0.0697], ["C", 0.0, 0.6667, 0.0697], ["C", 0.0, 0.1667, 0.0697], ["Si", 0.1667, 0.5, 0.1117], ["Si", 0.3333, 0.8333, 0.1117], ["Si", 0.1667, 1.0, 0.1117], ["Si", 0.3333, 0.3333, 0.1117], ["Si", 0.5, 0.6667, 0.1117], ["Si", 0.5, 0.1667, 0.1117], ["Si", 0.6667, 0.5, 0.1117], ["Si", 0.8333, 0.8333, 0.1117], ["Si", 0.6667, 1.0, 0.1117], ["Si", 0.8333, 0.3333, 0.1117], ["Si", 0.0, 0.6667, 0.1117], ["Si", 0.0, 0.1667, 0.1117], ["C", 0.1667, 0.6667, 0.1257], ["C", 0.3333, 0.0, 0.1257], ["C", 0.1667, 0.1667, 0.1257], ["C", 0.3333, 0.5, 0.1257], ["C", 0.5, 0.8333, 0.1257], ["C", 0.5, 0.3333, 0.1257], ["C", 0.6667, 0.6667, 0.1257], ["C", 0.8333, 0.0, 0.1257], ["C", 0.6667, 0.1667, 0.1257], ["C", 0.8333, 0.5, 0.1257], ["C", 0.0, 0.8333, 0.1257], ["C", 0.0, 0.3333, 0.1257], ["Si", 0.1667, 0.6667, 0.1676], ["Si", 0.3333, 0.0, 0.1676], ["Si", 0.1667, 0.1667, 0.1676], ["Si", 0.3333, 0.5, 0.1676], ["Si", 0.5, 0.8333, 0.1676], ["Si", 0.5, 0.3333, 0.1676], ["Si", 0.6667, 0.6667, 0.1676], ["Si", 0.8333, 0.0, 0.1676], ["Si", 0.6667, 0.1667, 0.1676], ["Si", 0.8333, 0.5, 0.1676], ["Si", 0.0, 0.8333, 0.1676], ["Si", 0.0, 0.3333, 0.1676], ["C", 1.0, 0.5, 0.1814], ["C", 0.1667, 0.8333, 0.1814], ["C", 0.0, 0.0, 0.1814], ["C", 0.1667, 0.3333, 0.1814], ["C", 0.3333, 0.6667, 0.1814], ["C", 0.3333, 0.1667, 0.1814], ["C", 0.5, 0.5, 0.1814], ["C", 0.6667, 0.8333, 0.1814], ["C", 0.5, 1.0, 0.1814], ["C", 0.6667, 0.3333, 0.1814], ["C", 0.8333, 0.6667, 0.1814], ["C", 0.8333, 0.1667, 0.1814], ["Si", 1.0, 0.5, 0.2234], ["Si", 0.1667, 0.8333, 0.2234], ["Si", 0.0, 0.0, 0.2234], ["Si", 0.1667, 0.3333, 0.2234], ["Si", 0.3333, 0.6667, 0.2234], ["Si", 0.3333, 0.1667, 0.2234], ["Si", 0.5, 0.5, 0.2234], ["Si", 0.6667, 0.8333, 0.2234], ["Si", 0.5, 1.0, 0.2234], ["Si", 0.6667, 0.3333, 0.2234], ["Si", 0.8333, 0.6667, 0.2234], ["Si", 0.8333, 0.1667, 0.2234], ["C", 0.1667, 0.6667, 0.2374], ["C", 0.3333, 0.0, 0.2374], ["C", 0.1667, 0.1667, 0.2374], ["C", 0.3333, 0.5, 0.2374], ["C", 0.5, 0.8333, 0.2374], ["C", 0.5, 0.3333, 0.2374], ["C", 0.6667, 0.6667, 0.2374], ["C", 0.8333, 0.0, 0.2374], ["C", 0.6667, 0.1667, 0.2374], ["C", 0.8333, 0.5, 0.2374], ["C", 0.0, 0.8333, 0.2374], ["C", 0.0, 0.3333, 0.2374], ["H", 0.1667, 0.6667, 0.2611], ["H", 0.3333, 0.0, 0.2611], ["H", 0.1667, 0.1667, 0.2611], ["H", 0.3333, 0.5, 0.2611], ["H", 0.5, 0.8333, 0.2611], ["H", 0.5, 0.3333, 0.2611], ["H", 0.6667, 0.6667, 0.2611], ["H", 0.8333, 0.0, 0.2611], ["H", 0.6667, 0.1667, 0.2611], ["H", 0.8333, 0.5, 0.2611], ["H", 0.0, 0.8333, 0.2611], ["H", 0.0, 0.3333, 0.2611], ["O", 0.8239, 0.2017, 0.6419], ["O", 0.3969, 0.9164, 0.808], ["O", 0.1151, 0.892, 0.7572], ["Y", 0.9348, 0.1505, 0.6737], ["O", 0.8176, 0.2446, 0.8853], ["O", 0.8463, 0.662, 0.6458], ["O", 0.8796, 0.8349, 0.7081], ["O", 0.1653, 0.8384, 0.9634], ["O", 0.6294, 0.3044, 0.6434], ["O", 0.4205, 0.1469, 0.7585], ["Y", 0.0833, 0.0243, 0.8704], ["Y", 0.4506, 0.1049, 0.6723], ["O", 0.2308, 0.5017, 0.7026], ["O", 0.3966, 0.3755, 0.7219], ["Y", 0.3072, 0.8904, 0.7388], ["O", 0.5761, 0.9518, 0.7562], ["Ge", 0.5545, 0.9191, 0.7952], ["Y", 0.0795, 0.9227, 0.6793], ["O", 0.3185, 0.1742, 0.6462], ["O", 0.9104, 0.3185, 0.7007], ["O", 0.4082, 0.8745, 0.6937], ["O", 0.6011, 0.5822, 0.8471], ["Y", 0.4485, 0.6146, 0.872], ["O", 0.5286, 0.8448, 0.8731], ["Y", 0.3007, 0.3534, 0.6759], ["Y", 0.671, 0.6598, 0.8002], ["O", 0.9177, 0.1744, 0.7515], ["O", 0.3326, 0.5137, 0.9142], ["O", 0.5246, 0.0752, 0.9031], ["Y", 0.5581, 0.9008, 0.9258], ["O", 0.3248, 0.6686, 0.962], ["O", 0.2262, 0.4153, 0.7688], ["Y", 0.8106, 0.4338, 0.8028], ["O", 0.2599, 0.823, 0.9041], ["O", 0.3379, 0.1753, 0.9656], ["Y", 0.7244, 0.1727, 0.7315], ["O", 0.5885, 0.4002, 0.7931], ["O", 0.013, 0.0132, 0.9648], ["Y", 0.7497, 0.8844, 0.7377], ["O", 0.883, 0.6557, 0.7923], ["Ge", 0.6702, 0.5109, 0.9365], ["O", 0.7136, 0.012, 0.6967], ["Y", 0.4032, 0.5818, 0.7366], ["O", 0.2417, 0.6661, 0.7557], ["Y", 0.849, 0.8667, 0.9355], ["Y", 0.8478, 0.3198, 0.9333], ["Y", 0.9182, 0.6834, 0.7383], ["O", 0.8417, 0.4795, 0.852], ["O", 0.8288, 0.4094, 0.7535], ["Y", 0.69, 0.6625, 0.6759], ["O", 0.2493, 0.5579, 0.8488], ["O", 0.7747, 0.9782, 0.9083], ["Ge", 0.2066, 0.515, 0.9398], ["O", 0.828, 0.6629, 0.9624], ["O", 0.1384, 0.3221, 0.6442], ["Y", 0.3814, 0.9385, 0.8614], ["O", 0.5555, 0.7349, 0.7008], ["O", 0.1819, 0.8427, 0.6463], ["O", 0.5006, 0.7295, 0.7986], ["O", 0.2055, 0.9746, 0.8395], ["O", 0.0103, 0.5133, 0.6449], ["Y", 0.0571, 0.4231, 0.7381], ["Y", 0.0174, 0.4008, 0.8601], ["Y", 0.3956, 0.169, 0.8054], ["O", 0.6077, 0.2434, 0.7045], ["Y", 0.0335, 0.8895, 0.8019], ["O", 0.6352, 0.6377, 0.7513], ["O", 0.073, 0.4842, 0.9124], ["O", 0.1652, 0.133, 0.7927], ["O", 0.9862, 0.0004, 0.645], ["O", 0.9823, 0.8269, 0.9018], ["Y", 0.2464, 0.5809, 0.8001], ["O", 0.2765, 0.0331, 0.7059], ["Ge", 0.556, 0.8717, 0.6743], ["O", 0.5269, 0.9884, 0.644], ["Y", 0.64, 0.2942, 0.8793], ["O", 0.5191, 0.4939, 0.9629], ["O", 0.1738, 0.3575, 0.9622], ["Y", 0.9763, 0.1698, 0.7971], ["O", 0.4915, 0.995, 0.9633], ["Y", 0.8048, 0.6592, 0.8716], ["O", 0.6671, 0.8379, 0.6467], ["O", 0.0166, 0.5073, 0.964], ["Y", 0.7673, 0.0268, 0.8626], ["Y", 0.197, 0.6591, 0.6737], ["O", 0.5359, 0.3664, 0.9131], ["O", 0.5177, 0.1672, 0.8437], ["Y", 0.3334, 0.0184, 0.9326], ["Y", 0.0495, 0.6888, 0.9264], ["O", 0.5008, 0.4989, 0.6472], ["O", 0.2449, 0.1287, 0.9042], ["O", 0.0032, 0.1796, 0.8512], ["O", 0.6742, 0.655, 0.9124], ["O", 0.8286, 0.1655, 0.9643], ["O", 0.1155, 0.1587, 0.6992], ["O", 0.3675, 0.685, 0.6444], ["O", 0.7474, 0.5346, 0.705], ["O", 0.8458, 0.9008, 0.7821], ["Y", 0.2175, 0.1502, 0.7411], ["Y", 0.5888, 0.3868, 0.7407], ["O", 0.8163, 0.5068, 0.9139], ["O", 0.715, 0.0464, 0.814], ["O", 0.6843, 0.3577, 0.9624], ["O", 0.0842, 0.7142, 0.7076], ["Y", 0.8087, 0.413, 0.6731], ["Y", 0.3299, 0.3164, 0.9315], ["O", 0.0043, 0.3987, 0.8092], ["O", 0.8798, 0.8626, 0.8454], ["O", 0.6594, 0.8361, 0.9636]]}, "structure_after_r2scan": {"lattice_angstrom": [[9.228, 5.328, 0.0], [-9.228, 5.328, 0.0], [0.0, 0.0, 45.078]], "sites_fractional": [["Si", 0.0008, 0.5, 0.6082], ["Si", 0.1707, 0.8339, 0.6094], ["Si", 0.9972, 0.9982, 0.6082], ["Si", 0.1586, 0.3294, 0.608], ["Si", 0.3405, 0.6679, 0.6083], ["Si", 0.3287, 0.1673, 0.6089], ["Si", 0.498, 0.497, 0.6096], ["Si", 0.6673, 0.8329, 0.6086], ["Si", 0.5063, 0.9952, 0.6073], ["Si", 0.6559, 0.3248, 0.6073], ["Si", 0.837, 0.6653, 0.609], ["Si", 0.8304, 0.1734, 0.6069], ["C", 0.1701, 0.6673, 0.5951], ["C", 0.3372, 0.0014, 0.5958], ["C", 0.1632, 0.1646, 0.5941], ["C", 0.3315, 0.4969, 0.5952], ["C", 0.5029, 0.8307, 0.5932], ["C", 0.4949, 0.3322, 0.594], ["C", 0.6676, 0.6655, 0.5957], ["C", 0.8317, 0.0016, 0.595], ["C", 0.6629, 0.1644, 0.5926], ["C", 0.8301, 0.4955, 0.5951], ["C", 0.0023, 0.8329, 0.5948], ["C", 0.9989, 0.3352, 0.593], ["Si", 0.1673, 0.6667, 0.5527], ["Si", 0.3342, 0.0006, 0.5528], ["Si", 0.1661, 0.1663, 0.5523], ["Si", 0.3329, 0.4992, 0.5527], ["Si", 0.5007, 0.8328, 0.5518], ["Si", 0.4987, 0.3332, 0.5523], ["Si", 0.6666, 0.6663, 0.5529], ["Si", 0.8328, 0.0002, 0.5525], ["Si", 0.6658, 0.1662, 0.5515], ["Si", 0.8325, 0.4989, 0.5526], ["Si", 0.0006, 0.8332, 0.5526], ["Si", 0.9999, 0.3339, 0.5518], ["C", 0.1667, 0.5, 0.5382], ["C", 0.3333, 0.8333, 0.5382], ["C", 0.1667, 1.0, 0.5382], ["C", 0.3333, 0.3333, 0.5382], ["C", 0.5, 0.6667, 0.5382], ["C", 0.5, 0.1667, 0.5382], ["C", 0.6667, 0.5, 0.5382], ["C", 0.8333, 0.8333, 0.5382], ["C", 0.6667, 1.0, 0.5382], ["C", 0.8333, 0.3333, 0.5382], ["C", 0.0, 0.6667, 0.5382], ["C", 0.0, 0.1667, 0.5382], ["Si", 0.1667, 0.5, 0.4962], ["Si", 0.3333, 0.8333, 0.4962], ["Si", 0.1667, 1.0, 0.4962], ["Si", 0.3333, 0.3333, 0.4962], ["Si", 0.5, 0.6667, 0.4962], ["Si", 0.5, 0.1667, 0.4962], ["Si", 0.6667, 0.5, 0.4962], ["Si", 0.8333, 0.8333, 0.4962], ["Si", 0.6667, 1.0, 0.4962], ["Si", 0.8333, 0.3333, 0.4962], ["Si", 0.0, 0.6667, 0.4962], ["Si", 0.0, 0.1667, 0.4962], ["C", 0.1667, 0.6667, 0.4822], ["C", 0.3333, 0.0, 0.4822], ["C", 0.1667, 0.1667, 0.4822], ["C", 0.3333, 0.5, 0.4822], ["C", 0.5, 0.8333, 0.4822], ["C", 0.5, 0.3333, 0.4822], ["C", 0.6667, 0.6667, 0.4822], ["C", 0.8333, 0.0, 0.4822], ["C", 0.6667, 0.1667, 0.4822], ["C", 0.8333, 0.5, 0.4822], ["C", 0.0, 0.8333, 0.4822], ["C", 0.0, 0.3333, 0.4822], ["Si", 0.1667, 0.6667, 0.4403], ["Si", 0.3333, 0.0, 0.4403], ["Si", 0.1667, 0.1667, 0.4403], ["Si", 0.3333, 0.5, 0.4403], ["Si", 0.5, 0.8333, 0.4403], ["Si", 0.5, 0.3333, 0.4403], ["Si", 0.6667, 0.6667, 0.4403], ["Si", 0.8333, 0.0, 0.4403], ["Si", 0.6667, 0.1667, 0.4403], ["Si", 0.8333, 0.5, 0.4403], ["Si", 0.0, 0.8333, 0.4403], ["Si", 0.0, 0.3333, 0.4403], ["C", 1.0, 0.5, 0.4265], ["C", 0.1667, 0.8333, 0.4265], ["C", 0.0, 0.0, 0.4265], ["C", 0.1667, 0.3333, 0.4265], ["C", 0.3333, 0.6667, 0.4265], ["C", 0.3333, 0.1667, 0.4265], ["C", 0.5, 0.5, 0.4265], ["C", 0.6667, 0.8333, 0.4265], ["C", 0.5, 1.0, 0.4265], ["C", 0.6667, 0.3333, 0.4265], ["C", 0.8333, 0.6667, 0.4265], ["C", 0.8333, 0.1667, 0.4265], ["Si", 1.0, 0.5, 0.3845], ["Si", 0.1667, 0.8333, 0.3845], ["Si", 0.0, 0.0, 0.3845], ["Si", 0.1667, 0.3333, 0.3845], ["Si", 0.3333, 0.6667, 0.3845], ["Si", 0.3333, 0.1667, 0.3845], ["Si", 0.5, 0.5, 0.3845], ["Si", 0.6667, 0.8333, 0.3845], ["Si", 0.5, 1.0, 0.3845], ["Si", 0.6667, 0.3333, 0.3845], ["Si", 0.8333, 0.6667, 0.3845], ["Si", 0.8333, 0.1667, 0.3845], ["C", 0.1667, 0.6667, 0.3705], ["C", 0.3333, 0.0, 0.3705], ["C", 0.1667, 0.1667, 0.3705], ["C", 0.3333, 0.5, 0.3705], ["C", 0.5, 0.8333, 0.3705], ["C", 0.5, 0.3333, 0.3705], ["C", 0.6667, 0.6667, 0.3705], ["C", 0.8333, 0.0, 0.3705], ["C", 0.6667, 0.1667, 0.3705], ["C", 0.8333, 0.5, 0.3705], ["C", 0.0, 0.8333, 0.3705], ["C", 0.0, 0.3333, 0.3705], ["H", 0.1667, 0.6667, 0.3468], ["H", 0.3333, 0.0, 0.3468], ["H", 0.1667, 0.1667, 0.3468], ["H", 0.3333, 0.5, 0.3468], ["H", 0.5, 0.8333, 0.3468], ["H", 0.5, 0.3333, 0.3468], ["H", 0.6667, 0.6667, 0.3468], ["H", 0.8333, 0.0, 0.3468], ["H", 0.6667, 0.1667, 0.3468], ["H", 0.8333, 0.5, 0.3468], ["H", 0.0, 0.8333, 0.3468], ["H", 0.0, 0.3333, 0.3468], ["Si", 0.0026, 0.5014, 0.0008], ["Si", 0.1659, 0.8353, 0.9994], ["Si", 0.0015, 0.0026, 0.9994], ["Si", 0.1656, 0.3354, 0.0004], ["Si", 0.3324, 0.6683, 0.9996], ["Si", 0.3342, 0.1676, 0.0009], ["Si", 0.5044, 0.4992, 0.9993], ["Si", 0.6641, 0.8331, 0.9998], ["Si", 0.4984, 0.9998, 0.9987], ["Si", 0.668, 0.3355, 0.9991], ["Si", 0.8332, 0.6664, 0.9995], ["Si", 0.8323, 0.1641, 0.9998], ["C", 0.1677, 0.6687, 0.0137], ["C", 0.3329, 1.0, 0.0137], ["C", 0.1675, 0.17, 0.0137], ["C", 0.3358, 0.5018, 0.0125], ["C", 0.498, 0.8335, 0.0133], ["C", 0.502, 0.3339, 0.014], ["C", 0.6671, 0.6669, 0.0134], ["C", 0.8324, 0.9987, 0.0139], ["C", 0.6655, 0.167, 0.0128], ["C", 0.835, 0.5011, 0.0134], ["C", 0.9993, 0.8334, 0.0133], ["C", 0.9997, 0.3334, 0.014], ["Si", 0.167, 0.6673, 0.0558], ["Si", 0.3333, 0.9997, 0.0556], ["Si", 0.1664, 0.1673, 0.0557], ["Si", 0.3342, 0.5004, 0.0554], ["Si", 0.4993, 0.8333, 0.0556], ["Si", 0.5007, 0.3334, 0.0558], ["Si", 0.6669, 0.6667, 0.0556], ["Si", 0.833, 0.9995, 0.0556], ["Si", 0.6659, 0.1666, 0.0553], ["Si", 0.8336, 0.5002, 0.0557], ["Si", 0.9995, 0.833, 0.0555], ["Si", 0.9998, 0.333, 0.0559], ["C", 0.1667, 0.5, 0.0697], ["C", 0.3333, 0.8333, 0.0697], ["C", 0.1667, 1.0, 0.0697], ["C", 0.3333, 0.3333, 0.0697], ["C", 0.5, 0.6667, 0.0697], ["C", 0.5, 0.1667, 0.0697], ["C", 0.6667, 0.5, 0.0697], ["C", 0.8333, 0.8333, 0.0697], ["C", 0.6667, 1.0, 0.0697], ["C", 0.8333, 0.3333, 0.0697], ["C", 0.0, 0.6667, 0.0697], ["C", 0.0, 0.1667, 0.0697], ["Si", 0.1667, 0.5, 0.1117], ["Si", 0.3333, 0.8333, 0.1117], ["Si", 0.1667, 1.0, 0.1117], ["Si", 0.3333, 0.3333, 0.1117], ["Si", 0.5, 0.6667, 0.1117], ["Si", 0.5, 0.1667, 0.1117], ["Si", 0.6667, 0.5, 0.1117], ["Si", 0.8333, 0.8333, 0.1117], ["Si", 0.6667, 1.0, 0.1117], ["Si", 0.8333, 0.3333, 0.1117], ["Si", 0.0, 0.6667, 0.1117], ["Si", 0.0, 0.1667, 0.1117], ["C", 0.1667, 0.6667, 0.1257], ["C", 0.3333, 0.0, 0.1257], ["C", 0.1667, 0.1667, 0.1257], ["C", 0.3333, 0.5, 0.1257], ["C", 0.5, 0.8333, 0.1257], ["C", 0.5, 0.3333, 0.1257], ["C", 0.6667, 0.6667, 0.1257], ["C", 0.8333, 0.0, 0.1257], ["C", 0.6667, 0.1667, 0.1257], ["C", 0.8333, 0.5, 0.1257], ["C", 0.0, 0.8333, 0.1257], ["C", 0.0, 0.3333, 0.1257], ["Si", 0.1667, 0.6667, 0.1676], ["Si", 0.3333, 0.0, 0.1676], ["Si", 0.1667, 0.1667, 0.1676], ["Si", 0.3333, 0.5, 0.1676], ["Si", 0.5, 0.8333, 0.1676], ["Si", 0.5, 0.3333, 0.1676], ["Si", 0.6667, 0.6667, 0.1676], ["Si", 0.8333, 0.0, 0.1676], ["Si", 0.6667, 0.1667, 0.1676], ["Si", 0.8333, 0.5, 0.1676], ["Si", 0.0, 0.8333, 0.1676], ["Si", 0.0, 0.3333, 0.1676], ["C", 1.0, 0.5, 0.1814], ["C", 0.1667, 0.8333, 0.1814], ["C", 0.0, 0.0, 0.1814], ["C", 0.1667, 0.3333, 0.1814], ["C", 0.3333, 0.6667, 0.1814], ["C", 0.3333, 0.1667, 0.1814], ["C", 0.5, 0.5, 0.1814], ["C", 0.6667, 0.8333, 0.1814], ["C", 0.5, 1.0, 0.1814], ["C", 0.6667, 0.3333, 0.1814], ["C", 0.8333, 0.6667, 0.1814], ["C", 0.8333, 0.1667, 0.1814], ["Si", 1.0, 0.5, 0.2234], ["Si", 0.1667, 0.8333, 0.2234], ["Si", 0.0, 0.0, 0.2234], ["Si", 0.1667, 0.3333, 0.2234], ["Si", 0.3333, 0.6667, 0.2234], ["Si", 0.3333, 0.1667, 0.2234], ["Si", 0.5, 0.5, 0.2234], ["Si", 0.6667, 0.8333, 0.2234], ["Si", 0.5, 1.0, 0.2234], ["Si", 0.6667, 0.3333, 0.2234], ["Si", 0.8333, 0.6667, 0.2234], ["Si", 0.8333, 0.1667, 0.2234], ["C", 0.1667, 0.6667, 0.2374], ["C", 0.3333, 0.0, 0.2374], ["C", 0.1667, 0.1667, 0.2374], ["C", 0.3333, 0.5, 0.2374], ["C", 0.5, 0.8333, 0.2374], ["C", 0.5, 0.3333, 0.2374], ["C", 0.6667, 0.6667, 0.2374], ["C", 0.8333, 0.0, 0.2374], ["C", 0.6667, 0.1667, 0.2374], ["C", 0.8333, 0.5, 0.2374], ["C", 0.0, 0.8333, 0.2374], ["C", 0.0, 0.3333, 0.2374], ["H", 0.1667, 0.6667, 0.2611], ["H", 0.3333, 0.0, 0.2611], ["H", 0.1667, 0.1667, 0.2611], ["H", 0.3333, 0.5, 0.2611], ["H", 0.5, 0.8333, 0.2611], ["H", 0.5, 0.3333, 0.2611], ["H", 0.6667, 0.6667, 0.2611], ["H", 0.8333, 0.0, 0.2611], ["H", 0.6667, 0.1667, 0.2611], ["H", 0.8333, 0.5, 0.2611], ["H", 0.0, 0.8333, 0.2611], ["H", 0.0, 0.3333, 0.2611], ["O", 0.8246, 0.1982, 0.6422], ["O", 0.3641, 0.8365, 0.8117], ["O", 0.1085, 0.8812, 0.7552], ["Y", 0.9249, 0.1294, 0.6735], ["O", 0.8064, 0.2398, 0.8863], ["O", 0.8469, 0.6658, 0.6453], ["O", 0.872, 0.8212, 0.707], ["O", 0.1649, 0.8363, 0.9629], ["O", 0.6265, 0.2995, 0.6432], ["O", 0.411, 0.1349, 0.7612], ["Y", 0.0684, 0.0058, 0.8693], ["Y", 0.4423, 0.0918, 0.6719], ["O", 0.2254, 0.4883, 0.7031], ["O", 0.3971, 0.3627, 0.7209], ["Y", 0.2923, 0.867, 0.7372], ["O", 0.5524, 0.9239, 0.7571], ["Ge", 0.5281, 0.8705, 0.7953], ["Y", 0.0731, 0.9068, 0.6787], ["O", 0.3175, 0.1692, 0.6457], ["O", 0.9031, 0.2947, 0.7015], ["O", 0.3998, 0.8594, 0.693], ["O", 0.5976, 0.5629, 0.8469], ["Y", 0.4431, 0.5918, 0.8726], ["O", 0.5071, 0.8163, 0.8739], ["Y", 0.2952, 0.3413, 0.6757], ["Y", 0.6784, 0.6462, 0.7998], ["O", 0.8976, 0.1391, 0.7523], ["O", 0.3267, 0.5087, 0.9153], ["O", 0.5166, 0.0582, 0.8996], ["Y", 0.5311, 0.8658, 0.9272], ["O", 0.3226, 0.6653, 0.9615], ["O", 0.2254, 0.393, 0.7668], ["Y", 0.8058, 0.4145, 0.8021], ["O", 0.249, 0.8128, 0.9039], ["O", 0.3358, 0.1687, 0.9649], ["Y", 0.7106, 0.1483, 0.7321], ["O", 0.5872, 0.3942, 0.7928], ["O", 0.0072, 0.0062, 0.9639], ["Y", 0.7424, 0.8667, 0.7371], ["O", 0.8874, 0.6348, 0.7893], ["Ge", 0.6622, 0.5021, 0.9367], ["O", 0.7024, 0.992, 0.6964], ["Y", 0.4006, 0.5646, 0.7372], ["O", 0.2157, 0.638, 0.7561], ["Y", 0.839, 0.8588, 0.9355], ["Y", 0.8404, 0.3147, 0.9337], ["Y", 0.9119, 0.6713, 0.7373], ["O", 0.8371, 0.464, 0.8513], ["O", 0.8122, 0.3745, 0.7539], ["Y", 0.6844, 0.6442, 0.6758], ["O", 0.2419, 0.5121, 0.8482], ["O", 0.7501, 0.9582, 0.9085], ["Ge", 0.1967, 0.5075, 0.9406], ["O", 0.8256, 0.6588, 0.9619], ["O", 0.1361, 0.3166, 0.644], ["Y", 0.368, 0.918, 0.8604], ["O", 0.5461, 0.7161, 0.7], ["O", 0.1829, 0.8375, 0.646], ["O", 0.4883, 0.6849, 0.7922], ["O", 0.2112, 0.9754, 0.839], ["O", 0.0057, 0.507, 0.6448], ["Y", 0.0496, 0.3939, 0.7388], ["Y", 0.0086, 0.3791, 0.8598], ["Y", 0.3907, 0.1804, 0.8064], ["O", 0.601, 0.2245, 0.7044], ["Y", 0.0407, 0.8685, 0.8013], ["O", 0.6449, 0.6223, 0.7495], ["O", 0.0655, 0.4746, 0.9122], ["O", 0.149, 0.113, 0.7934], ["O", 0.9881, 0.9945, 0.6445], ["O", 0.9722, 0.8186, 0.9015], ["Y", 0.2357, 0.5516, 0.7998], ["O", 0.2716, 0.0228, 0.7058], ["Ge", 0.5455, 0.8528, 0.6732], ["O", 0.5262, 0.9824, 0.6439], ["Y", 0.6274, 0.2821, 0.8779], ["O", 0.514, 0.4878, 0.9625], ["O", 0.1701, 0.352, 0.9624], ["Y", 0.9418, 0.1175, 0.7984], ["O", 0.4889, 0.9902, 0.9621], ["Y", 0.8001, 0.6416, 0.8719], ["O", 0.6649, 0.829, 0.6464], ["O", 0.0175, 0.5042, 0.9637], ["Y", 0.7295, 0.0243, 0.866], ["Y", 0.1916, 0.6443, 0.6738], ["O", 0.5275, 0.3545, 0.9127], ["O", 0.524, 0.1479, 0.84], ["Y", 0.3306, 0.0139, 0.9312], ["Y", 0.0415, 0.6829, 0.9274], ["O", 0.4954, 0.4919, 0.6465], ["O", 0.2367, 0.123, 0.9026], ["O", 0.9673, 0.1435, 0.8521], ["O", 0.6638, 0.6435, 0.9122], ["O", 0.8332, 0.1653, 0.9641], ["O", 0.1088, 0.1493, 0.6997], ["O", 0.3675, 0.6833, 0.6446], ["O", 0.7487, 0.5169, 0.7039], ["O", 0.8445, 0.8779, 0.7813], ["Y", 0.2099, 0.1362, 0.7415], ["Y", 0.5878, 0.3724, 0.7401], ["O", 0.8091, 0.4996, 0.9137], ["O", 0.6871, 0.9891, 0.8151], ["O", 0.6805, 0.3538, 0.9622], ["O", 0.0831, 0.7109, 0.7062], ["Y", 0.8054, 0.3883, 0.6729], ["Y", 0.321, 0.3074, 0.9318], ["O", 0.9917, 0.3692, 0.8092], ["O", 0.893, 0.8246, 0.8412], ["O", 0.6524, 0.8273, 0.9637]]}, "definitions": "The barrier for holes is the channel's valence edge less the insulator's, and that for electrons is the insulator's conduction edge less the channel's. By our own rule, the glass's valence edge passes over one filled level for every 20 anions, which in oxides usually puts it 0.2 to 0.7 eV under the highest, and with nitrogen can put it further. Its conduction edge passes over up to as many empty levels that are spread over fewer than ten atoms.", "run_times": ["r²SCAN and HSE06 on the channel's crystal (8 atoms): 8 s on 16 vCPUs (Intel Xeon).", "melt, quench and vibrations of the glass with PET-MAD, 6 runs (102 atoms): 1,871 to 2,414 s each on 4 vCPUs (AMD EPYC).", "r²SCAN relaxation of the glass in the DFT code, 6 runs (102 atoms): 98 to 624 s each on 16 vCPUs (AMD EPYC, Intel Xeon).", "levels of the glass in the DFT code, once with HSE06 and twice with dielectric-dependent PBE0, 6 runs (102 atoms): 243 to 531 s each on 16 vCPUs (AMD EPYC, Intel Xeon).", "melt and quench of the insulator on the channel with PET-MAD, 10 runs (277 atoms): 1,085 to 1,620 s each on 16 vCPUs (AMD EPYC, Intel Xeon).", "r²SCAN relaxation of the stack in the DFT code, 10 runs (373 atoms): 204 to 684 s each on 16 vCPUs (AMD EPYC, Intel Xeon)."]}